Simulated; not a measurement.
{"title": "The resistivity that dilute P adds to RhSi", "method": "Plane-wave PAW DFT in our DFT code, at 570 eV with a Fermi–Dirac smearing of 0.1 eV. In a small cell of 64 sites, r²SCAN relaxed each defect from one or more shaken starts with no symmetry, and the lowest end was searched for lower electronic and magnetic states in each functional but LAK, which is run without spin, and only where r²SCAN finds no moment. A moment that gains under 0.01 eV is dropped. That form, and up to two within 0.2 eV of it, were then relaxed with their symmetry held in a large cell of 192 sites at the crystal's own lattice, which chose between them. The resistivity is that of a lone defect in the infinite metal, to all orders in the large cell's self-consistent potential (on 3×3×3 k-points), and is averaged over its equivalent sites and orientations. One at.% is one defect for each 100 of the crystal's atoms. Between the sites, a separate search in that small cell began from the host's own relaxed interstitials, with the guest in the place of a neighbouring host atom. Up to five of its lowest new ends were further starts, and were ranked in the large cell too. One is taken if it's lower by about 0.02 eV or more. Another start between the sites, which was ranked likewise, was the lowest form of a wider search of ours, in which learned potentials proposed forms and VASP relaxed them. At the Rh site, a separate search in that small cell began with the guest in holes beside the empty site, or in the place of an unlike neighbour that had moved onto it. A few of its lowest new ends were further starts, and were ranked in the large cell too. One is taken if it's lower by about 0.02 eV or more. At the Rh site, that search had one more start, which was modelled on the lowest form of a wider search of ours, in which learned potentials proposed forms and VASP relaxed them. At the Rh site, a lower form of another sort, with the guest well off that site or a host atom off its own, is given separately, as a pair. Its gain is from the final runs, while the energies of the next lowest ends are the relaxations', so the two can differ. PBEsol, RPBE and LAK take the same structure, scaled to their own volume of the crystal. It's the cold, dilute limit, with no phonons, clusters or Kondo effect, and with no spin–orbit coupling unless that is named.", "our tests": "In our r²SCAN tests on about ten symmetric defects in six good metals, a denser mesh or a smearing of 0.04 eV changed the resistivity by at most 2%, and a cell of half the size by at most 4% (or 5% for one very weak scatterer). On 28 impurities' places, about twice as many fresh starts of the same kinds found nothing lower by more than about 0.01 eV, but other kinds of start often did. The functionals' spread is no bound on the error. Every guest between the sites also had a separate search, which began with it in a host atom's place. That found a lower form for about one in twelve, all in compounds, and their records give that form or tell of it. About half of all the guests between the sites also had a wider search in VASP, which led to a form lower than ours for about 4% of them, so some of the rest probably have one too. Where H, B, C, N, O, F, P, S, Cl or Ar stands for a host atom, it was also searched from farther off that site. That found a lower form or pair at about one site in five, as their records say. Other guests had that search only in a few roomy hosts. About 600 of the searched sites also had a wider search in VASP, which led to a still lower form or pair at about 4% of them, so some of the rest probably have one too.", "lab check": "This method passed its lab check on elemental metals. The main method differed from the measured residual resistivities of 67 solutes and vacancies, in 12 elemental metals, by 30% on average, where our limit for passing is 35%. The 6 vacancies were off by a factor of 1.6 on average (5 too high), and the 12 solutes in cobalt by a factor of 1.6 on average (11 too low). The worst was a magnetic solute, too low by a factor of 4.9 in r²SCAN, but within a quarter in three other functionals. The main method differed from 6 less certain values, among them Ru's only two, by a factor of 2.3 on average. We found no measurement for Rh, Ir or a compound.", "host": {"formula": "RhSi", "structure": "MnP type", "space group": "Pnma (62)", "a, b and c in r²SCAN, Å": [5.545, 3.095, 6.372]}, "defects": [{"defect": "P as an extra atom that has pushed Si off its site", "the added resistivity in the dilute limit, in µΩ·cm per at.%, as a mean over directions": {"r²SCAN": 231.0, "PBEsol": 229.0, "RPBE": 240.0, "LAK": 244.0}, "the methods' range, as % of their mean": 6, "that resistivity along each axis, in r²SCAN": {"a": 475.0, "b": 74.3, "c": 143.0}, "that resistivity from the small cell, in r²SCAN": {"relaxed": 234.0}, "the relaxed defect, in r²SCAN": {"nearest atoms' distances from it, Å (and those of their sites in the perfect crystal)": ["2 Rh at 2.34 (2.36)", "1 Rh at 2.39 (2.49)", "1 Rh at 2.45 (2.49)", "2 Rh at 2.64 (2.53)", "2 Si at 2.64 (2.63)"], "largest move of a host atom, Å": 3.32, "its distance from the nearest site, which is Si's, Å": 0.07, "host atoms that moved over 1 Å": ["Si by 3.32 Å, to 1.87 Å from the nearest site, which is Si's"], "swelling of the crystal at a fixed number of sites, Å³, from the stress": 14.9, "Bader charge, e": -0.13, "host atoms' median Bader charges, e": {"Si": 0.81, "Rh": -0.81}}, "search": {"starts": 8, "of which ended in this form": 1, "next lowest ends, in r²SCAN": [{"eV higher, in the large cell": 0.13, "nearest atoms": {"Rh": 6, "Si": 1}, "shortest distance, Å": 2.32}, {"eV higher, in the large cell": 0.25, "nearest atoms": {"Rh": 6, "Si": 3}, "shortest distance, Å": 2.31}, {"eV higher, in the large cell": 0.28, "nearest atoms": {"Rh": 6, "Si": 2}, "shortest distance, Å": 2.24}]}, "doubts": ["Some of these results are doubtful; see the notes after them."], "notes_on_the_results": {"doubts": ["Defects add very much in this crystal, as they do in semimetals. The value is only the slope at vanishing concentration, with the pure, cold crystal's Fermi level. A whole at.% would shift and blur the bands, and may add far less, as it may at room temperature.", "A host atom has moved 3.32 Å from its site, so the method is less reliable for it.", "Its r²SCAN energy of formation is about 0.3 eV lower than in the small cell, and so may not have converged.", "Even the large cell's outer half moves by 0.04 Å (rms), where under 0.01 is usual, so the defect's resistivity and energy may depend on the cell.", "In r²SCAN the pair of the guest and the pushed atom is hardly bound, if at all, as its energy is +0.10 eV against two separate defects, P on the Si site and an extra Si atom.", "In r²SCAN, PBEsol, RPBE and LAK the program warns that the defect's disturbance fills the supercell."]}}, {"defect": "P on the Si site", "the added resistivity in the dilute limit, in µΩ·cm per at.%, as a mean over directions": {"r²SCAN": 21.0, "PBEsol": 21.1, "RPBE": 22.0, "LAK": 22.0}, "the methods' range, as % of their mean": 5, "that resistivity along each axis, in r²SCAN": {"a": 45.0, "b": 5.04, "c": 13.0}, "that resistivity from the small cell, in r²SCAN": {"relaxed": 20.0, "with the host's atoms left on their sites": 20.8}, "the relaxed defect, in r²SCAN": {"nearest atoms' distances from it, Å (and those of their sites in the perfect crystal)": ["2 Rh at 2.36 (2.39)", "1 Rh at 2.41 (2.44)", "1 Rh at 2.46 (2.50)", "2 Rh at 2.48 (2.50)", "2 Si at 2.69 (2.66)"], "largest move of a host atom, Å": 0.04, "swelling of the crystal at a fixed number of sites, Å³, from the stress": -0.2, "Bader charge, e": -0.12, "host atoms' median Bader charges, e": {"Si": 0.8, "Rh": -0.81}}, "search": {"starts": 2, "of which ended in this form": 2}, "doubts": ["Some of these results are doubtful; see the notes after them."], "notes_on_the_results": {"doubts": ["Defects add very much in this crystal, as they do in semimetals. The value is only the slope at vanishing concentration, with the pure, cold crystal's Fermi level. A whole at.% would shift and blur the bands, and may add far less, as it may at room temperature.", "In r²SCAN, PBEsol, RPBE and LAK the program warns that the defect's disturbance fills the supercell."]}}, {"defect": "P on the Rh site", "the added resistivity in the dilute limit, in µΩ·cm per at.%, as a mean over directions": {"r²SCAN": 188.0, "PBEsol": 195.0, "RPBE": 204.0, "LAK": 191.0}, "the methods' range, as % of their mean": 8, "that resistivity along each axis, in r²SCAN": {"a": 403.0, "b": 48.8, "c": 111.0}, "that resistivity from the small cell, in r²SCAN": {"relaxed": 176.0, "with the host's atoms left on their sites": 196.0}, "the relaxed defect, in r²SCAN": {"nearest atoms' distances from it, Å (and those of their sites in the perfect crystal)": ["2 Si at 2.27 (2.13)", "1 Rh at 2.41 (2.36)", "1 Si at 2.41 (2.26)", "1 Si at 2.60 (2.53)"], "largest move of a host atom, Å": 0.19, "distance from the site's middle, Å": 0.48, "swelling of the crystal at a fixed number of sites, Å³, from the stress": 5.6, "Bader charge, e": -1.19, "host atoms' median Bader charges, e": {"Si": 0.81, "Rh": -0.81}}, "search": {"starts": 2, "of which ended in this form": 1, "next lowest ends, in r²SCAN": [{"eV higher, in the large cell": 0.2, "nearest atoms": {"Si": 6, "Rh": 3}, "shortest distance, Å": 2.33}]}, "doubts": ["Some of these results are doubtful; see the notes after them."], "notes_on_the_results": {"doubts": ["Defects add very much in this crystal, as they do in semimetals. The value is only the slope at vanishing concentration, with the pure, cold crystal's Fermi level. A whole at.% would shift and blur the bands, and may add far less, as it may at room temperature.", "In r²SCAN it's only metastable, since the same atoms are 0.29 eV lower as a pair: P on one of Si's sites, near Si on the Rh site."]}}], "lower pairs": [{"defect": "P on one of Si's sites, near Si on the Rh site", "the added resistivity in the dilute limit, in µΩ·cm per at.%, as a mean over directions": {"r²SCAN": 199.0, "PBEsol": 201.0, "RPBE": 210.0, "LAK": 206.0}, "the methods' range, as % of their mean": 5, "its energy less that of P on the Rh site, which has the same atoms, eV": {"r²SCAN": -0.29, "PBEsol": -0.35, "RPBE": -0.2}, "that resistivity along each axis, in r²SCAN": {"a": 443.0, "b": 52.1, "c": 102.0}, "that resistivity from the small cell, in r²SCAN": {"relaxed": 199.0}, "the relaxed defect, in r²SCAN": {"nearest atoms' distances from it, Å (and those of their sites in the perfect crystal)": ["1 Rh at 2.32 (2.31)", "1 Rh at 2.35 (2.44)", "1 Rh at 2.38 (2.48)", "1 Rh at 2.42 (2.45)", "1 Rh at 2.50 (2.50)", "1 Si at 2.61 (2.54)", "1 Si at 2.64 (0.13)", "1 Si at 2.71 (2.67)"], "largest move of a host atom, Å": 2.52, "distance from the site's middle, Å": 2.62, "its distance from the nearest site, which is Si's, Å": 0.13, "host atoms that moved over 1 Å": ["Si by 2.52 Å, to 0.24 Å from the nearest site, which is Rh's"], "swelling of the crystal at a fixed number of sites, Å³, from the stress": 2.0, "Bader charge, e": -0.17, "host atoms' median Bader charges, e": {"Si": 0.8, "Rh": -0.81}}, "search": {"starts": 4, "of which ended in this form": 1, "next lowest ends, in r²SCAN": [{"eV higher, in the large cell": 0.02, "nearest atoms": {"Rh": 5, "Si": 3}, "shortest distance, Å": 2.39}, {"eV higher, in the large cell": 0.28, "nearest atoms": {"Si": 4, "Rh": 1}, "shortest distance, Å": 2.27}]}, "doubts": ["Some of these results are doubtful; see the notes after them."], "notes_on_the_results": {"doubts": ["Defects add very much in this crystal, as they do in semimetals. The value is only the slope at vanishing concentration, with the pure, cold crystal's Fermi level. A whole at.% would shift and blur the bands, and may add far less, as it may at room temperature.", "In r²SCAN the pair is hardly bound, if at all, as its energy is +0.03 eV against two separate defects, P on the Si site and Si on the Rh site.", "Another form lies within 0.04 eV, and may be the real one."]}}], "where it sits": {"about": "Each place's energy over the lowest one's, in eV, with any host atom that it replaces returned to the crystal. Vibrations are left out, and this doesn't say how much dissolves. Those of the lower pairs that have a displaced host atom are left out of all this, and can be the lowest near a bound. The energies depend on the host's chemical potentials, and are given at the two outer bounds, where one of its own point defects costs nothing. A compound that forms a second phase first can stop an eV or more short of either. A functional is left out if those defects lack it, or if in it they would form by themselves. A place that is lowest at both bounds is lowest at any composition, and otherwise these don't settle it.", "at the bound that is rich in Rh": {"as an extra atom that has pushed Si off its site": {"r²SCAN": 4.53, "PBEsol": 4.58, "RPBE": 4.28}, "on the Si site": {"r²SCAN": 0.0, "PBEsol": 0.0, "RPBE": 0.0}, "on the Rh site": {"r²SCAN": 6.53, "PBEsol": 6.4, "RPBE": 5.89}}, "at the bound that is rich in Si": {"as an extra atom that has pushed Si off its site": {"r²SCAN": 1.43, "PBEsol": 1.57, "RPBE": 1.44}, "on the Si site": {"r²SCAN": 0.0, "PBEsol": 0.0, "RPBE": 0.0}, "on the Rh site": {"r²SCAN": 0.32, "PBEsol": 0.37, "RPBE": 0.21}}, "halfway between those": {"as an extra atom that has pushed Si off its site": {"r²SCAN": 2.98, "PBEsol": 3.08, "RPBE": 2.86}, "on the Si site": {"r²SCAN": 0.0, "PBEsol": 0.0, "RPBE": 0.0}, "on the Rh site": {"r²SCAN": 3.42, "PBEsol": 3.38, "RPBE": 3.05}}}, "series": ["The resistivity of P between the sites in conductors for wiring (those whose own defects typically add over 60 µΩ·cm per at.%)", "The resistivity of foreign atoms between the sites of RhSi", "The resistivity of P in place of an atom in conductors for wiring (those whose own defects typically add over 60 µΩ·cm per at.%)", "The resistivity of foreign atoms on the Si site of RhSi", "The resistivity of foreign atoms on the Rh site of RhSi", "The resistivity of P paired with a vacancy or a displaced atom in conductors for wiring (those whose own defects typically add over 60 µΩ·cm per at.%)"], "structures, in r²SCAN": {"crystal": {"primitive vectors, Å": [[0.0, -3.0947, 0.0], [-5.545, 0.0, 0.0], [0.0, 0.0, -6.3721]], "atoms, Å": ["Si -1.7534 -2.3211 -0.3642", "Si -3.7915 -0.7737 -6.008", "Si -4.5259 -2.3211 -2.8219", "Si -1.0191 -0.7737 -3.5502", "Rh -2.7604 -2.3211 -4.4763", "Rh -2.7846 -0.7737 -1.8959", "Rh -5.5329 -2.3211 -5.0819", "Rh -0.0121 -0.7737 -1.2902"], "supercell, in primitive vectors": [[-3, 2, 0], [-3, -2, 0], [3, 0, 2]]}, "P as an extra atom that has pushed Si off its site": {"place in the crystal, Å": [12.897, -0.774, -12.336], "nearest atoms, from there": ["P 0 0 0", "Rh 0.914 1.59 1.456", "Rh 0.914 -1.59 1.456", "Rh -1.778 0 -1.602", "Rh 0.92 0 -2.266", "Si 1.962 1.585 -0.794", "Si 1.962 -1.585 -0.794", "Rh -1.825 1.692 0.896", "Rh -1.825 -1.692 0.896", "Si -0.043 -3.193 -0.049", "Si -0.043 3.193 -0.049", "Si -3.365 0 0.257", "Si 2.69 0 2.417", "Si -0.784 1.594 3.184", "Si -0.784 -1.594 3.184", "Si -0.813 1.604 -3.172", "Si -0.813 -1.604 -3.172", "Si -2.714 0 2.54", "Rh 0.94 3.142 -2.306", "Rh 0.94 -3.142 -2.306", "Rh 3.689 0 -1.701", "Rh -1.805 -3.271 -1.693", "Rh -1.805 3.271 -1.693", "Rh 3.703 1.535 0.883", "Rh 3.703 -1.535 0.883", "Si -3.559 1.898 -0.984", "Si -3.559 -1.898 -0.984"]}, "P on the Si site": {"place in the crystal, Å": [-1.753, -2.321, -0.364], "nearest atoms, from there": ["P -0.007 0 -0.026", "Rh -1.008 -1.552 -1.501", "Rh -1.008 1.552 -1.501", "Rh 1.738 0 1.635", "Rh -1.001 0 2.227", "Rh 1.732 -1.533 -0.921", "Rh 1.732 1.533 -0.921", "Si -2.048 1.576 0.743", "Si -2.048 -1.576 0.743", "Si -0.002 -3.139 -0.002", "Si -0.002 3.139 -0.002", "Si 0.737 1.565 3.178", "Si 0.737 -1.565 3.178", "Si 0.736 -1.551 -3.192", "Si 0.736 1.551 -3.192", "Si -2.776 0 -2.452", "Si 2.771 0 -2.463", "Si 3.501 -1.557 0.731", "Si 3.501 1.557 0.731", "Rh 1.764 -3.116 1.649", "Rh 1.764 3.116 1.649", "Rh -1.005 3.113 2.257", "Rh -1.005 -3.113 2.257", "Rh -3.769 0 1.647", "Rh -3.792 1.551 -0.924", "Rh -3.792 -1.551 -0.924", "Rh -1.005 0 -4.096"]}, "P on the Rh site": {"place in the crystal, Å": [-2.76, -2.321, -4.476], "nearest atoms, from there": ["P -0.448 0 -0.187", "Si -1.044 -1.739 -1.513", "Si -1.044 1.739 -1.513", "Si 1.752 -1.601 0.882", "Si 1.752 1.601 0.882", "Si 1.082 0 -2.293", "Si -1.873 0 1.755", "Rh 2.77 0 -0.609", "Rh -2.827 0 -0.563", "Rh -0.033 -1.553 2.497", "Rh -0.033 1.553 2.497", "Rh 0.023 -3.286 0.027", "Rh 0.023 3.286 0.027", "Si -1.754 -3.148 1.642", "Si -1.754 3.148 1.642", "Si 1.018 3.146 -2.253", "Si 1.018 -3.146 -2.253", "Rh -0.016 1.555 -3.728", "Rh -0.016 -1.555 -3.728", "Si 3.752 0 1.631", "Si 0.985 0 4.067", "Si -3.814 1.59 0.9", "Si -3.814 -1.59 0.9", "Rh 2.779 3.136 -0.619", "Rh 2.779 -3.136 -0.619", "Rh -2.775 -3.178 -0.605", "Rh -2.775 3.178 -0.605"]}, "P on one of Si's sites, near Si on the Rh site": {"place of the site that lost its atom, Å": [-2.76, -2.321, -4.476], "nearest atoms, from there": ["Si 0.102 -0.187 0.121", "Si -1.044 1.55 -1.497", "Si -1.076 -1.592 -1.565", "Si -1.841 0.008 1.692", "Si 1.031 -0.006 -2.301", "P 1.818 1.651 0.921", "Rh 2.654 -0.017 -0.501", "Si 1.881 -1.715 0.978", "Rh -2.74 -0.014 -0.615", "Rh -0.006 -1.455 2.455", "Rh 0.017 1.486 2.462", "Rh 0.01 -3.071 0", "Rh 0.021 3.121 0.004", "Si -1.742 3.113 1.65", "Si -1.751 -3.115 1.658", "Si 1.017 3.114 -2.265", "Si 1.029 -3.12 -2.269", "Rh -0.024 1.547 -3.751", "Rh -0.027 -1.558 -3.768", "Si 3.804 -0.022 1.705", "Rh -2.754 3.103 -0.604", "Rh -2.765 -3.101 -0.607", "Si -3.8 1.551 0.904", "Si -3.804 -1.555 0.914", "Si 1.028 -0.007 4.094", "Rh 2.761 3.145 -0.588", "Rh 2.783 -3.166 -0.615", "Rh 2.743 1.58 3.162", "Si 1.752 4.725 0.927", "Si 3.811 3.156 1.676"]}}, "run_times": ["r²SCAN relaxation of the perfect crystal in our DFT code (8 atoms): 25 s on 8 vCPUs (AMD EPYC).", "r²SCAN relaxations from several starts, without symmetry, in our DFT code, 9 runs (64 to 65 atoms): 281 to 2,280 s each on 16 vCPUs (AMD EPYC, Intel Xeon).", "r²SCAN relaxation in our DFT code, 11 runs (192 to 193 atoms): 490 to 1,785 s each on 16 vCPUs (AMD EPYC, AMD EPYC 9755, Intel Xeon, Intel Xeon Platinum 8488C).", "r²SCAN search for lower electronic states in our DFT code, 4 runs (64 to 65 atoms): 578 to 901 s each on 16 vCPUs (AMD EPYC 9755, Intel Xeon 6975P-C).", "PBEsol stresses of the perfect crystal, for its volume, in our DFT code (8 atoms): 35 s on 8 vCPUs (AMD EPYC).", "PBEsol search for lower electronic states in our DFT code, 4 runs (64 to 65 atoms): 149 to 1,172 s each on 16 vCPUs (AMD EPYC, AMD EPYC 9755, Intel Xeon, Intel Xeon 6975P-C).", "RPBE stresses of the perfect crystal, for its volume, in our DFT code (8 atoms): 33 s on 8 vCPUs (AMD EPYC).", "RPBE search for lower electronic states in our DFT code, 4 runs (64 to 65 atoms): 261 to 469 s each on 16 vCPUs (AMD EPYC 9755, Intel Xeon).", "r²SCAN residual resistivity in our DFT code, 10 runs (64 to 193 atoms): 212 to 930 s each on 16 vCPUs (AMD EPYC, AMD EPYC 9755, Intel Xeon, Intel Xeon 6975P-C).", "PBEsol residual resistivity in our DFT code, 4 runs (192 to 193 atoms): 363 to 752 s each on 16 vCPUs (AMD EPYC, Intel Xeon, Intel Xeon 6975P-C).", "RPBE residual resistivity in our DFT code, 4 runs (192 to 193 atoms): 375 to 1,063 s each on 16 vCPUs (AMD EPYC, AMD EPYC 9755, Intel Xeon).", "LAK stresses of the perfect crystal, for its volume, in our DFT code (8 atoms): 53 s on 8 vCPUs (AMD EPYC).", "LAK residual resistivity in our DFT code, 4 runs (192 to 193 atoms): 457 to 971 s each on 16 vCPUs (AMD EPYC, AMD EPYC 9755, Intel Xeon 6975P-C).", "r²SCAN single point on the perfect supercell in our DFT code, 2 runs (64 to 192 atoms): 18 to 45 s each on 16 vCPUs (AMD EPYC).", "PBEsol single point on the perfect supercell in our DFT code (192 atoms): 60 s on 16 vCPUs (Intel Xeon).", "RPBE single point on the perfect supercell in our DFT code (192 atoms): 29 s on 16 vCPUs (AMD EPYC).", "r²SCAN stresses of the perfect crystal, for its volume, in our DFT code (8 atoms): 57 s on 8 vCPUs (AMD EPYC)."]}